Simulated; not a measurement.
{"property": "formation energy and charge levels of a defect in a 2D semiconductor or insulator", "host": "monolayer WS₂ (2H)", "formula": "WS2", "defect": "Cu on a site of S", "symbol": "Cu_S", "series": ["Atoms on a site of S, in monolayer WS₂, with what is put in changing", "Monolayers with Cu on the site of an anion, with the host changing"], "method": "Plane-wave PAW DFT in our DFT code, on a free-standing monolayer that repeats only in its plane, with no symmetry and no vibrations. r²SCAN+rVV10 made 65 rough relaxations in a cell of 48 sites at one k-point, from different sites, remade bonds, random moves and net spins, and from the lowest neutral shapes among 120 relaxations in the learned potential PET-MAD and in another. r²SCAN+rVV10 relaxed the lowest few at each charge in the main cell of 108 sites at Γ, and HSE06, which has no dispersion here, relaxed the lowest few of those, and each charge's shape at the next. r²SCAN+rVV10 also tried HSE06's lowest. rev-vdW-DF2 relaxed only r²SCAN+rVV10's lowest, or failing that HSE06's. Each of these three functionals has its own lattice, which is held. Forces were brought under 0.025 eV/Å. The charges from −2 to +2 were tried. The screened hybrid is a single point on HSE06's structure. It is r²SCAN with a share of exact exchange that follows the sheet's calculated screening, from 7% at short range to 100% at long range. Spin–orbit coupling is only in the values that name it, which are single points with any moment along the normal. Each listed charge's lowest state in the main cell was tested by our DFT code's search for lower electronic states. A charged cell is corrected to a lone defect by our own form of the dielectric-slab correction (after Komsa and others, Phys. Rev. X 4, 031044), with r²SCAN+rVV10's static polarisabilities and the far atoms' potentials.", "lab_check_and_known_error": "This kind missed its lab check for levels, sites and ionisation energies, and passed it for the type of doping. The levels were measured by tunnelling in Mo and W dichalcogenides on substrates, while these sheets are free, and are themselves uncertain by 0.1 to 0.35 eV. With spin–orbit shifts added, HSE06's one-electron levels missed 21 measured depths by 0.30 eV on average (14% of the gap, against a mark of 10%), mostly by being shallower, and ordered 87% of clearly different pairs rightly. Its charge transition levels missed 12 by 0.29 eV (15%), the screened hybrid's by 0.27 (14%), and both ordered only 55% rightly. HSE06 had the measured type of doping in 24 of 26 cases, and the site, shape or spin in 10 of 14, some of them measured on thicker crystals, and two hosts' ionisation energies missed by 3% on average. Before doubtful measurements were set aside those were 25 of 29, 10 of 15 and, for three hosts, 6%. No formation energy was checked against a measurement. In r²SCAN+rVV10, and mostly in Mo and W dichalcogenides, a cell about twice as large moved formation energies and levels by 0.02 eV on average (under 1% of the mean energy or gap), though a shallow carrier's can move by 0.2. In that functional VASP repeated 49 formation energies to 0.02 eV on average (0.7% of their mean size), and 99 levels to under 0.01 eV (0.3% of the gap). In 59 cases from across this kind, a search with three times the starts found an HSE06 state that was over 0.1 eV lower (4% of a typical gap) at 10 of 195 charges, by up to 0.85 eV, though at none in a Mo or W dichalcogenide.", "definitions": "A defect counts as named while its guests stay near their sites and no other atom leaves its own by most of a bond. Other defects of the same atoms, such as swaps, weren't searched in full. Charge transition levels are thermodynamic, between the lowest shapes and spins found at each charge, and include the weakly screened energy of charging a sheet in vacuum. Of the band gaps, only the screened hybrid's and G₀W₀'s have that energy too, so a level just beyond another method's edge (a negative depth) can be inside a free sheet's gap. The screened hybrid's depths can be a few tenths of an eV too large, as its gap is mostly wider than G₀W₀'s and lacks spin–orbit coupling. A substrate or a dielectric would narrow the gap, and make donors and acceptors shallower. A carrier spreads over the cell if its mean weight on the outer half of the atoms is over 60% of that on all. A charge that is only such a carrier isn't counted, and a method that doesn't hold a charge has no value for its levels. A defect that is positive at mid-gap acts as a donor, and one that is negative as an acceptor, while a neutral one may still be a deep trap. There two charges are given where a level lies within 0.1 eV, and a neutral defect's spread carrier counts as given up. The screening length is 2π times the in-plane polarisability. One-electron levels are Kohn–Sham eigenvalues above that method's valence band, aligned by the far atoms with no charge correction. They're among the ten bands on either side of the last filled one, less those that spread over the cell. Without spin or spin–orbit coupling each holds two electrons. HSE06's solid reservoirs have r²SCAN+rVV10's cells, which are scaled to its own minimum unless they hold layers, chains or molecules. In a limit that is rich in one of the host's elements, the monolayer sets the other's, and no further compound is considered. A method in which the monolayer is unstable against its elements has no such limits. Heights count from the bent sheet, and nearest atoms are in Å from the defect's middle, with z along the normal. Moments are Hirshfeld's. A small v is a vacancy.", "notes": ["At the charge +2, r²SCAN+rVV10 didn't hold a further hole at the defect.", "In r²SCAN+rVV10 the level to the charge -2 lies well inside the conduction band, and isn't listed."], "host_values": {"lattice_constants_Å": {"HSE06": [3.159], "r²SCAN+rVV10": [3.17], "rev-vdW-DF2": [3.173]}, "bonds_in_HSE06_Å": {"W–S": [2.4]}, "band_gap_eV": {"HSE06": 2.36, "screened hybrid": 2.93, "r²SCAN+rVV10": 1.97, "rev-vdW-DF2": 1.86, "r²SCAN+rVV10 with spin–orbit coupling": 1.71, "G₀W₀ from r²SCAN, on HSE06's structure": 2.7}, "valence_band_from_the_vacuum_eV": {"HSE06": -6.11, "screened hybrid": -6.43, "r²SCAN+rVV10": -5.95, "rev-vdW-DF2": -5.93, "r²SCAN+rVV10 with spin–orbit coupling": -5.72}, "static_screening_length_in_r²SCAN+rVV10_Å": 37.7, "formation_energy_eV_per_formula_unit": {"HSE06": -2.74, "r²SCAN+rVV10": -2.55, "rev-vdW-DF2": -2.49}}, "formation_energy_when_neutral_eV": {"from fcc Cu and α-S": {"HSE06": 3.78, "r²SCAN+rVV10": 4.13, "rev-vdW-DF2": 3.86}, "on the two limits": "They are lower bounds, since a guest's own compounds with the host's elements may form first, which can raise them by several eV.", "W-rich, with Cu from fcc Cu": {"HSE06": 2.41, "r²SCAN+rVV10": 2.85, "rev-vdW-DF2": 2.61}, "S-rich, with Cu from fcc Cu": {"HSE06": 3.78, "r²SCAN+rVV10": 4.13, "rev-vdW-DF2": 3.86}}, "charge_with_the_Fermi_level_at_mid_gap": {"HSE06": "0", "screened hybrid": "0", "r²SCAN+rVV10": "0", "rev-vdW-DF2": "0"}, "charges_stable_within_the_gap": {"HSE06": [1, 0, -1], "screened hybrid": [1, 0, -1]}, "charge_transition_levels": [{"transition": "(+1/0)", "from_the_vacuum_eV": {"HSE06": -5.3, "screened hybrid": -5.33, "r²SCAN+rVV10": -5.33, "rev-vdW-DF2": -5.36, "r²SCAN+rVV10 with spin–orbit coupling": -5.32}, "above_the_valence_band_eV": {"HSE06": 0.82, "screened hybrid": 1.1, "r²SCAN+rVV10": 0.62, "rev-vdW-DF2": 0.57, "r²SCAN+rVV10 with spin–orbit coupling": 0.4}, "below_the_conduction_band_eV": {"HSE06": 1.54, "screened hybrid": 1.83, "r²SCAN+rVV10": 1.35, "rev-vdW-DF2": 1.29, "r²SCAN+rVV10 with spin–orbit coupling": 1.31}}, {"transition": "(0/-1)", "from_the_vacuum_eV": {"HSE06": -4.21, "screened hybrid": -4.24, "r²SCAN+rVV10": -4.25, "rev-vdW-DF2": -4.27, "r²SCAN+rVV10 with spin–orbit coupling": -4.23}, "above_the_valence_band_eV": {"HSE06": 1.9, "screened hybrid": 2.19, "r²SCAN+rVV10": 1.71, "rev-vdW-DF2": 1.66, "r²SCAN+rVV10 with spin–orbit coupling": 1.49}, "below_the_conduction_band_eV": {"HSE06": 0.46, "screened hybrid": 0.74, "r²SCAN+rVV10": 0.27, "rev-vdW-DF2": 0.2, "r²SCAN+rVV10 with spin–orbit coupling": 0.22}}], "agreement_of_the_methods": "HSE06, r²SCAN+rVV10 and rev-vdW-DF2 agree on the sign of the formation energy from the elements, and span 0.35 eV, or 8% of the largest. HSE06, screened hybrid, r²SCAN+rVV10 and rev-vdW-DF2 agree on its charge at mid-gap. From the vacuum, the 4 functionals' (+1/0) levels span 0.06 eV, or 3% of HSE06's gap. From the vacuum, the 4 functionals' (0/-1) levels span 0.06 eV, or 3% of HSE06's gap.", "states": [{"charge": 1, "method": "HSE06", "net_spin_μB": 0, "structure": "One Cu lies 0.37 Å outwards from a site of S, with 3 W at 2.66 Å.", "Bader_charges_e": ["Cu +0.16"], "one_electron_levels_in_the_gap_eV": {"HSE06": ["1.47 (×2): empty, 59% on W, 29% on S, 12% on Cu"], "r²SCAN+rVV10 with spin–orbit coupling": ["0.77 (×2): empty", "0.88 (×2): empty"]}, "charge_correction_eV": 0.84, "nearest_atoms": ["Cu 0.00 0.00 1.89", "W 0.00 -1.79 -0.09", "W -1.55 0.90 -0.09", "W 1.55 0.90 -0.09", "S 3.09 0.00 1.52", "S 1.54 2.68 1.52", "S -3.10 0.00 1.52", "S -1.56 -2.68 1.52", "S -1.55 2.68 1.52", "S 1.55 -2.68 1.52", "S -0.01 0.00 -1.65"]}, {"charge": 0, "method": "HSE06", "net_spin_μB": 1, "structure": "One Cu lies 0.30 Å outwards and 0.08 Å sideways from a site of S, with 3 W at 2.63 Å.", "largest_moments_μB": ["W 0.34", "W 0.32", "Cu 0.10"], "Bader_charges_e": ["Cu +0.13"], "one_electron_levels_in_the_gap_eV": {"HSE06": ["0.92: up, filled, 59% on W, 29% on S, 13% on Cu", "1.80: up, empty, 60% on W, 28% on S, 12% on Cu", "1.92 (×2): down, empty, 59% on W, 29% on S, 12% on Cu"], "r²SCAN+rVV10 with spin–orbit coupling": ["0.75: filled", "1.16 (×2): empty", "1.29: empty"]}, "nearest_atoms": ["Cu 0.00 0.00 1.81", "W -0.01 -1.84 -0.07", "W -1.62 0.80 -0.11", "W 1.61 0.80 -0.12", "S 1.55 2.58 1.50", "S -1.56 2.58 1.50", "S 1.55 -2.73 1.52", "S -1.57 -2.74 1.52", "S 3.12 -0.08 1.51", "S -3.13 -0.09 1.51", "S 0.00 -0.06 -1.65"]}, {"charge": -1, "method": "HSE06", "net_spin_μB": 2, "structure": "One Cu lies 0.23 Å outwards from a site of S, with 3 W at 2.60 Å.", "largest_moments_μB": ["W 0.46", "W 0.46", "W 0.46", "Cu 0.23"], "Bader_charges_e": ["Cu +0.08"], "one_electron_levels_in_the_gap_eV": {"HSE06": ["1.23 (×2): up, filled, 59% on W, 27% on S, 14% on Cu", "0.04: down, filled, 57% on W, 42% on S", "2.33 (×2): down, empty, 62% on W, 28% on S, 10% on Cu"], "r²SCAN+rVV10 with spin–orbit coupling": ["1.02: filled", "1.12: filled", "1.56: empty", "1.65: empty"]}, "charge_correction_eV": 0.75, "nearest_atoms": ["Cu 0.00 0.00 1.74", "W 0.00 -1.84 -0.09", "W -1.60 0.92 -0.09", "W 1.59 0.92 -0.09", "S 3.10 0.00 1.52", "S -1.56 2.69 1.52", "S 1.55 -2.69 1.52", "S 1.55 2.69 1.52", "S -3.11 0.00 1.52", "S -1.56 -2.69 1.52", "S 0.00 0.00 -1.62"], "next_states_found": [{"higher_by_eV": {"HSE06": 0.13}, "net_spin_μB": 0, "structure": "One Cu lies 0.24 Å outwards and 0.05 Å sideways from a site of S, with 3 W at 2.58 and 2.60 (×2) Å. Its moments are opposed (a broken-symmetry state), so this isn't a true gap between multiplets."}]}], "run_times": ["r²SCAN+rVV10 single point in our DFT code (48 atoms): 13 s on 4 vCPUs (AMD EPYC).", "r²SCAN+rVV10 rough relaxations of the search, up to eight in turn, in our DFT code, 14 runs (48 atoms): 40 to 2,605 s each on 4 vCPUs (AMD EPYC, Intel Xeon).", "relaxations with a learned potential, and not DFT (48 atoms): 7 s on one shared H100.", "relaxations with the learned potential PET-MAD, and not DFT (48 atoms): 85 s on 16 vCPUs (AMD EPYC).", "r²SCAN+rVV10 single point in our DFT code, 5 runs (108 atoms): 21 to 99 s each on 16 vCPUs (AMD EPYC, Intel Xeon).", "r²SCAN+rVV10 relaxation in our DFT code, 7 runs (108 atoms): 51 to 151 s each on 16 vCPUs (AMD EPYC, Intel Xeon).", "HSE06 single point in our DFT code (108 atoms): 15 s on one H200.", "HSE06 relaxation in our DFT code, 5 runs (108 atoms): 11 to 29 s each on one H200.", "HSE06 search for a lower electronic state in our DFT code, 3 runs (108 atoms): 27 to 36 s each on one H200.", "r²SCAN+rVV10 search for a lower electronic state in our DFT code, 4 runs (108 atoms): 204 to 1,471 s each on 16 vCPUs (AMD EPYC, Intel Xeon).", "screened hybrid single point in our DFT code (108 atoms): 20 s on one H200.", "screened hybrid single point with a search for a lower electronic state in our DFT code, 3 runs (108 atoms): 28 to 67 s each on one H200.", "rev-vdW-DF2 single point in our DFT code (108 atoms): 19 s on 16 vCPUs (AMD EPYC).", "rev-vdW-DF2 relaxation with a search for a lower electronic state in our DFT code, 3 runs (108 atoms): 39 to 175 s each on 16 vCPUs (AMD EPYC, Intel Xeon).", "r²SCAN+rVV10 spin–orbit single point in our DFT code (108 atoms): 9 s on one H200.", "r²SCAN+rVV10 spin–orbit single point with a search for a lower electronic state in our DFT code, 3 runs (108 atoms): 15 to 44 s each on one H200."]}